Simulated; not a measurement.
{"formula": "MgTiIrGa", "space_group": "F-43m", "property": "elastic stiffness", "method": {"name": "r²SCAN, from the stresses under strains of about 1% with the atoms relaxed, at 0 K", "program": "dft", "known_error": "In our tests of r²SCAN on semiconductors and insulators without moments, the bulk modulus was typically 6% from the measured one (167 crystals), and the shear modulus 4%, mostly too high (57)."}, "notes": ["The constants are the independent ones, in Voigt's notation.", "The first three moduli are a polycrystal's, as Hill's means of Reuss's and Voigt's bounds, and they give the sound speeds and the Debye temperature. The hydrostatic bulk modulus is a single crystal's, in the limit of zero pressure. The minimum conductivity is Cahill's estimate of what vibrations alone would carry in the same solid fully disordered, at high temperature, and isn't the crystal's.", "An elastically stable crystal can still have unstable vibrations.", "The values leave out spin–orbit coupling.", "The remaining notes are on the crystal's structure and ground state.", "In an intermetallic compound, boride, carbide or silicide of a transition metal, the gap in r²SCAN can be too wide as well as too narrow."], "caution": "Some of these results are doubtful; see the notes after them.", "structure": {"cell": {"a": 6.202}, "sites": [["Mg", "4a", 0, 0, 0], ["Ti", "4c", 0.25, 0.25, 0.25], ["Ir", "4b", 0.5, 0.5, 0.5], ["Ga", "4d", 0.75, 0.75, 0.75]], "relaxed_in": "r²SCAN", "starting_structure": "a calculated one from the Open Quantum Materials Database"}, "values": {"bulk_modulus_GPa": 162, "shear_modulus_GPa": 63.3, "young_modulus_GPa": 168, "poisson_ratio": 0.33, "elastically_stable": true, "elastic_constants_GPa": {"C11": 195, "C12": 145, "C44": 117}, "density_g_per_cm3": 9.3, "hydrostatic_bulk_modulus_GPa": 162, "bulk_modulus_bounds_GPa": [162, 162], "shear_modulus_bounds_GPa": [46.8, 79.9], "universal_anisotropy_index": 3.5, "bulk_over_shear_modulus": 2.55, "young_moduli_along_x_y_z_GPa": [70.4, 70.4, 70.4], "linear_compressibilities_along_x_y_z_per_TPa": [2.06, 2.06, 2.06], "longitudinal_sound_speed_km_per_s": 5.14, "transverse_sound_speed_km_per_s": 2.61, "mean_sound_speed_km_per_s": 2.92, "debye_temperature_K": 354, "minimum_lattice_thermal_conductivity_W_per_m_K": 0.95}, "ground_state": {"method": "r²SCAN", "program": "dft", "energy_above_hull_meV_per_atom": 18, "magnetic_order": "none"}, "notes_on_the_results": {"notes": ["The crystal is so anisotropic that its polycrystal's shear modulus, and what follows from that, is only a rough guide."]}, "run_times": {"this_property": ["r²SCAN relaxation in a fixed cell for the elastic constants, 2 runs (4 atoms, 7×7×7 k-mesh, 4 steps): 17 to 19 s each on 4 vCPUs (AMD EPYC)."]}}